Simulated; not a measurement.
{"formula": "Mo2NiB2", "space_group": "Immm", "property": "plasma frequency and Fermi velocity", "method": {"name": "r²SCAN", "program": "The DFT code and BoltzTraP2 26.3.1", "known_error": "In our tests on 28 metals, its plasma frequencies missed the measured ones by 13% in the median and were mostly too high, most of all in the magnets Fe and FeSn, at 1.7 and 2.6 times the measured."}, "notes": ["BoltzTraP2 interpolated the bands from 1718 irreducible k-points. The sums over the Fermi surface are at 300 K, without spin–orbit coupling. The plasma frequency is Drude's, unscreened. All electrons are taken to have one mean free path λ, which isn't calculated. Correlations that make electrons heavier are left out."], "caution": "Some of these results are doubtful; see the notes after them.", "values": {"plasma_frequency_eV": 3.32, "rms_fermi_velocity_1e5_m_per_s": 3.59, "resistivity_times_mean_free_path_1e-16_ohm_m2": 17.5, "lowest_plasma_frequency_eV": 3.22, "highest_plasma_frequency_eV": 3.49, "resistivity_times_mean_free_path_along_best_axis_1e-16_ohm_m2": 16.0, "resistivity_times_mean_free_path_along_worst_axis_1e-16_ohm_m2": 18.5}, "structure": {"cell": {"a": 3.178, "b": 4.542, "c": 7.077}, "sites": [["Mo", "4i", 0, 0, 0.3006], ["Ni", "2b", 0, 0.5, 0.5], ["B", "4g", 0, 0.2971, 0]], "relaxed_in": "r²SCAN", "starting_structure": "a measured one from the Crystallography Open Database"}, "ground_state": {"method": "r²SCAN", "program": "dft", "energy_above_hull_meV_per_atom": 0, "magnetic_order": "none"}, "notes_on_the_results": {"notes": ["The plasma frequency is 3.49 eV along b, 3.25 along c and 3.22 along a, with a root mean square of 3.32.", "The resistivity times λ is 16.0 × 10⁻¹⁶ Ω m² along b, 18.5 along a and 18.5 along c, with a harmonic mean of 17.5.", "A check of the slopes at some points suggests that the interpolation makes the plasma frequency about 3% too high."]}, "run_times": {"this_property": ["r²SCAN single point with band energies, 4 runs (5 atoms, 864 k-points): from 9 s to 14 s (both of those: bands at 320 k-points) on 4 vCPUs, summing to 49 s.", "r²SCAN single point with band energies (5 atoms, 864 k-points, bands at 1,718 k-points): 17 s on 16 vCPUs (AMD EPYC).", "BoltzTraP2, band interpolation and Boltzmann transport, 3 runs (5 atoms): from 6 s (3 bands, 249 irreducible k-points) to 18 s (3 bands, 1,718 irreducible k-points) on 4 vCPUs (Intel Xeon), summing to 32 s.", "Together these used 9.9 vCPU-minutes."]}}